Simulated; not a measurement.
{"formula": "Dy2ZnS4", "space_group": "Pnma", "property": "point defect", "of": {"defect": "N on S's site", "site": ["S", "4c", 0.4098, 0.25, 0.2731]}, "method": {"name": "HSE06 supercell at one k-point, with the atoms held where r²SCAN left them after a search in PBEsol, and corrected for its size", "program": "VASP 6.6.1, with our DFT code for the band gap and the permittivities, and pydefect 0.10.1 for the correction"}, "notes": ["Only the nearest neighbours are listed, so longer bonds may be left out.", "The remaining notes are on the crystal's structure and ground state.", "Dy is calculated as trivalent, with its 4f electrons held in the core, so their moment and levels are left out. Its PAW file is pslibrary's, regenerated with an added f projector that was set by agreement with VASP.", "The gap in r²SCAN is usually too narrow, but the 4f levels that are left out, above all Pr's and Tb's, can really lie inside a wide gap, and make the real one narrower still."], "caution": "Some of these results are doubtful; see the notes after them.", "structure": {"cell": {"a": 13.49, "b": 7.879, "c": 6.301}, "sites": [["Dy", "4a", 0, 0, 0], ["Dy", "4c", 0.2336, 0.25, 0.4939], ["Zn", "4c", 0.4081, 0.25, 0.911], ["S", "4c", 0.069, 0.25, 0.7419], ["S", "4c", 0.4098, 0.25, 0.2731], ["S", "8d", 0.1681, 0.5154, 0.2454]], "relaxed_in": "r²SCAN", "starting_structure": "a calculated one from the Materials Project"}, "values": {"host_band_gap_eV": 3.32, "stable_charges": null, "transition_levels": [{"charges": "+2/-1", "above_valence_band_eV": null, "below_conduction_band_eV": null}]}, "ground_state": {"method": "r²SCAN", "program": "our DFT code", "energy_above_hull_meV_per_atom": 19, "magnetic_order_without_4f_moments": "none"}, "notes_on_the_results": {"notes": ["Charges from +3 to −1 were calculated, in a supercell of 56 atoms whose images lie 10.1 Å apart. There, at one mean-value k-point, away from Γ, VASP relaxed 20 defect structures with PBEsol, and then, with r²SCAN, the best at each charge that the defect held. A relaxation stops, often at its first step in the second functional, once it is predicted to gain under 4 meV more in the first or 8 meV in the second, and that gain is counted. One that runs out of steps may have up to 50 meV left. The size correction (after Kumagai and Oba) uses a static permittivity of 12.2 to 14.8 by axis. Of three sites it is on the one that is lowest at a charge of −1, by 0.01 and 0.32 eV in PBEsol. Its other charges were started only there, and on another site its levels may differ.", "VASP then ran HSE06 on five of the defect's structures and on the perfect cell, with the atoms held. Those are the states that were stable in r²SCAN or might become so, and the hybrid hasn't tested any other charge. The valence-band top is the perfect cell's highest level, moved by r²SCAN's step from its k-point to the true top, and the gap of 3.3 eV is HSE06's by our DFT code. The 4f electrons of Dy are held in the core, so any band edge, level or trapping that they would bring is left out.", "The study in r²SCAN has these doubts. The closed shell at a charge of +1 came out unstable beside a stable open one, from whose structure it wasn't started. So a lower form or spin of it may have been missed, and its energy and levels aren't settled. The hybrid ran only on its structures, so a level beside a charge of +1 isn't settled here either.", "As the Fermi level rises through the gap, the defect's charge seems to go from +2 to −1. (+2/−1) isn't settled, and came out 0.43 eV above the valence-band top and 2.89 eV below the conduction-band bottom. It takes more than one electron at once (negative U), and there the charge +1 lies 0.25 eV higher and 0 lies 0.31 eV higher.", "Counting from the valence-band top, the study from r²SCAN's energies, in the same gap, has (+2/−1) at 0.32 eV. Not all of that study's levels are settled.", "At a charge of −1, it has 1 Zn at 1.99 Å and 3 Dy at 2.28 Å, where S had 1 Zn at 2.28 Å and 3 Dy at 2.72 to 2.75 Å, and lies 0.3 Å off the site. At a charge of +2, with one unpaired electron and 65% of the atoms' spin on one N, it has 1 S at 1.68 Å and 2 Dy at 2.27 Å, where S had 1 Zn at 2.28 Å and 3 Dy at 2.72 to 2.75 Å (of which 1 Dy is now 3.78 Å away and 1 Zn is now 4.34 Å away), and lies 1.9 Å off the site.", "HSE06 often makes so wide a gap too narrow, by a few tenths of an eV or, in the widest, by over 2 eV, so levels may lie further from one edge or both than is given, and one just inside the true gap may be missed.", "The remaining notes are on the crystal's structure and ground state.", "Learned potentials relaxed some other structures of this formula and put them higher, and DFT didn't calculate them, so one may still be lower."], "on_the_method": {"known_error": "Only two deep acceptors' levels were checked, which were 0.06 and 0.13 eV deeper than measured."}}, "run_times": {"this_property": ["Our DFT code, r²SCAN single point (28 atoms, 18 k-points): 33 s on 4 vCPUs (Intel Xeon).", "Our DFT code, HSE06 single point (28 atoms, 18 k-points): 2.7 min on 32 vCPUs (Intel Xeon).", "Our DFT code, r²SCAN single point with band energies (28 atoms, 32 k-points, bands at 4 k-points): 10 s on 16 vCPUs (AMD EPYC).", "Our DFT code, r²SCAN DFPT Γ-point phonons, permittivity and Born charges with their ground state (28 atoms, 24 k-points, 192-point k-mesh for the field's response in a reduced basis): 13 min on 16 vCPUs (AMD EPYC).", "pydefect, finite-size charge corrections, 33 runs: 2 to 5 s each on 4 vCPUs (AMD EPYC), summing to 1.8 min.", "Its runs, timed or not, include those on the perfect crystal, and the semilocal search for the defect's structures."]}}